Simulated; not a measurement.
{"material": "amorphous Si₀.₆Ca₀.₄O₁.₆ on GaP", "family": "amorphous insulators on silicon, germanium and other cubic channels", "design": {"channel": "GaP", "host": "Si", "guest": "Ca", "share": 0.4, "nitrogen": 0}, "what": "one cell of amorphous Si₀.₆Ca₀.₄O₁.₆", "formula": "Ca18O72Si27", "method": "Quenched from the melt with the learned potential PET-MAD, which also gave the vibrations, and relaxed with its cell in r²SCAN (our DFT code). The gap with vibrations is from one snapshot, so its difference from the gap at rest is noisy. A gap is at Γ. It passes over one filled level for every 20 anions, and up to as many empty ones that are spread over fewer than ten atoms. The optical permittivity is from r²SCAN in VASP.", "check_against_measurements": {"summary": "This method failed its check, against internal photoemission from one group on 12 channels and photoemission from seven groups on silicon. Between channels, a change in the insulator's conduction edge over the channel's valence edge was 0.68 eV off (root mean square), where 0.5 was allowed and predicting no change gives 0.70. A change of insulator was 0.69 eV off for electrons, against 0.64, and 0.87 for holes, against 0.92. Without silica, both were about twice as far off as predicting no change. Against internal photoemission, the conduction edges of insulators other than silica lay 0.5 eV too low on silicon, on average, and 0.5 eV too high on germanium. Barriers for holes were 0.7 eV too high on average, and Al₂O₃'s and HfO₂'s on silicon 0.9 to 2.3 eV too high. Nine of the alloy channels weren't compared, SiGe among them. The channel's gap, which the barrier for electrons subtracts, is unchecked, as are the density, the permittivity and the bonds.", "properties": {}}, "caveats": ["By our own rule, a cell is partly crystallised if its cations' strongest Bragg peak is over half a perfect crystal's. Glassy ones have 0.15 to 0.4 of it, and some lie between.", "The hybrid's gaps of these glasses can miss those of real films by about 2 eV either way. Silica's is 9.9 eV against a measured 8.9 (Afanas'ev and Stesmans, 2000)."], "quench_ps": 14.1, "partly_crystallised": false, "density_g_cm3": 2.608, "optical_permittivity_zz": 2.49, "gap_ev": {"r2scan": 4.549, "hse06": 5.634, "dielectric_dependent_pbe0": 7.865, "dielectric_dependent_pbe0_with_vibrations": 7.789}, "cations": {"Ca": {"anions_around": 5.778, "median_bond_angstrom": 2.387}, "Si": {"anions_around": 4.0, "median_bond_angstrom": 1.627}}, "largest_force_left_ev_angstrom": 0.035, "structure_from_learned_potential": {"lattice_angstrom": [[11.931, 0.0, 0.0], [0.0, 11.931, 0.0], [0.0, 0.0, 11.931]], "sites_fractional": [["O", 0.1586, 0.1261, 0.821], ["Ca", 0.923, 0.9694, 0.0924], ["O", 0.316, 0.0575, 0.5783], ["O", 0.7766, 0.4716, 0.1033], ["Ca", 0.0127, 0.8619, 0.7521], ["O", 0.8588, 0.3329, 0.9288], ["Ca", 0.0733, 0.3451, 0.1368], ["O", 0.9929, 0.2643, 0.7606], ["O", 0.8017, 0.6111, 0.5433], ["Ca", 0.6381, 0.0643, 0.0219], ["O", 0.382, 0.5849, 0.3609], ["O", 0.1544, 0.0513, 0.4164], ["O", 0.3456, 0.9228, 0.1868], ["O", 0.6887, 0.0286, 0.3828], ["O", 0.2414, 0.0444, 0.0146], ["O", 0.2468, 0.3905, 0.754], ["O", 0.967, 0.0446, 0.7243], ["O", 0.4499, 0.3137, 0.749], ["Si", 0.5166, 0.973, 0.8189], ["Si", 0.8656, 0.3116, 0.7822], ["O", 0.1664, 0.4734, 0.0176], ["O", 0.4624, 0.0922, 0.8587], ["O", 0.7366, 0.9935, 0.1608], ["O", 0.3019, 0.7184, 0.925], ["O", 0.5133, 0.6491, 0.9237], ["Ca", 0.5788, 0.3871, 0.0981], ["Si", 0.8265, 0.215, 0.0203], ["O", 0.0536, 0.5079, 0.7998], ["Ca", 0.8067, 0.4071, 0.4838], ["Ca", 0.351, 0.2362, 0.8951], ["O", 0.7644, 0.8257, 0.3038], ["Si", 0.285, 0.6638, 0.415], ["O", 0.0008, 0.4433, 0.4373], ["Ca", 0.884, 0.2075, 0.2959], ["Si", 0.7884, 0.4557, 0.9708], ["O", 0.4108, 0.7225, 0.7363], ["O", 0.1841, 0.8391, 0.0617], ["Si", 0.8942, 0.6915, 0.5992], ["O", 0.49, 0.8631, 0.3589], ["Si", 0.0709, 0.5412, 0.4916], ["O", 0.3456, 0.3174, 0.5551], ["O", 0.2881, 0.1439, 0.2548], ["O", 0.8997, 0.6651, 0.7372], ["Si", 0.1542, 0.0202, 0.9091], ["O", 0.6139, 0.7185, 0.513], ["Si", 0.1917, 0.7941, 0.9307], ["O", 0.8972, 0.0057, 0.3071], ["Si", 0.1864, 0.0488, 0.5511], ["O", 0.3289, 0.5332, 0.1475], ["Si", 0.162, 0.108, 0.291], ["Si", 0.3445, 0.6317, 0.6624], ["O", 0.8179, 0.3916, 0.2983], ["O", 0.3214, 0.6967, 0.5446], ["O", 0.8948, 0.8249, 0.5955], ["O", 0.9782, 0.5006, 0.1758], ["Si", 0.2318, 0.9529, 0.1204], ["Si", 0.4227, 0.5859, 0.2268], ["O", 0.1702, 0.5942, 0.4146], ["O", 0.9701, 0.7502, 0.3532], ["O", 0.8085, 0.6187, 0.2641], ["O", 0.1393, 0.4673, 0.5907], ["O", 0.7665, 0.2408, 0.7383], ["Si", 0.7675, 0.9658, 0.2883], ["Si", 0.43, 0.7373, 0.8782], ["O", 0.5742, 0.2147, 0.4669], ["O", 0.8628, 0.4406, 0.7337], ["O", 0.6363, 0.5707, 0.6883], ["Si", 0.9239, 0.5463, 0.795], ["O", 0.4926, 0.9543, 0.6854], ["O", 0.0335, 0.9812, 0.9428], ["Ca", 0.5893, 0.9007, 0.5176], ["Si", 0.3384, 0.2715, 0.2312], ["Ca", 0.9961, 0.9011, 0.446], ["O", 0.9166, 0.7739, 0.1356], ["O", 0.633, 0.5022, 0.4692], ["O", 0.1333, 0.0045, 0.2027], ["O", 0.6675, 0.4394, 0.926], ["O", 0.2675, 0.314, 0.1166], ["O", 0.0775, 0.7366, 0.8968], ["Ca", 0.1729, 0.3153, 0.4622], ["Si", 0.8757, 0.7437, 0.2608], ["Ca", 0.5361, 0.4968, 0.8195], ["Si", 0.8513, 0.4934, 0.2192], ["O", 0.7989, 0.2118, 0.4627], ["O", 0.9293, 0.2202, 0.1072], ["O", 0.8791, 0.5499, 0.9249], ["Si", 0.2916, 0.4412, 0.0529], ["O", 0.7038, 0.2411, 0.0687], ["O", 0.4026, 0.51, 0.6521], ["O", 0.3955, 0.409, 0.9723], ["O", 0.3024, 0.3492, 0.3342], ["O", 0.0161, 0.6429, 0.5608], ["O", 0.2253, 0.6131, 0.7246], ["O", 0.0815, 0.2157, 0.2947], ["Ca", 0.3189, 0.8897, 0.67], ["Ca", 0.4914, 0.3767, 0.4025], ["Ca", 0.4817, 0.1533, 0.6282], ["Si", 0.1616, 0.4929, 0.7229], ["O", 0.6455, 0.9705, 0.8562], ["O", 0.1175, 0.1596, 0.6049], ["O", 0.2086, 0.9063, 0.8438], ["O", 0.2808, 0.7794, 0.3437], ["O", 0.4497, 0.8717, 0.8866], ["O", 0.6695, 0.0654, 0.5917], ["O", 0.1369, 0.9306, 0.5968], ["Ca", 0.6257, 0.6767, 0.3294], ["Ca", 0.7762, 0.0586, 0.7542], ["O", 0.4409, 0.7201, 0.2021], ["O", 0.8221, 0.1014, 0.9498], ["Ca", 0.0331, 0.6311, 0.053], ["Si", 0.3937, 0.8284, 0.2758], ["Si", 0.3613, 0.3772, 0.6719], ["Si", 0.6865, 0.1384, 0.4777], ["Si", 0.6584, 0.6004, 0.5626], ["Si", 0.0523, 0.1461, 0.7276], ["O", 0.4695, 0.2775, 0.2087], ["O", 0.5404, 0.5238, 0.2296]]}, "structure_after_r2scan": {"lattice_angstrom": [[12.067, 0.118, 0.155], [0.118, 11.657, 0.008], [0.155, 0.008, 11.914]], "sites_fractional": [["O", 0.1636, 0.1263, 0.8146], ["Ca", 0.9293, 0.9692, 0.0922], ["O", 0.3172, 0.046, 0.5564], ["O", 0.7697, 0.4682, 0.1055], ["Ca", 0.017, 0.8619, 0.7546], ["O", 0.8604, 0.3299, 0.9283], ["Ca", 0.0735, 0.3342, 0.1244], ["O", 0.0001, 0.2706, 0.7586], ["O", 0.7964, 0.6216, 0.5504], ["Ca", 0.6444, 0.0561, 0.0163], ["O", 0.3782, 0.5874, 0.3599], ["O", 0.1448, 0.0428, 0.4128], ["O", 0.3476, 0.9298, 0.1825], ["O", 0.6889, 0.0329, 0.3791], ["O", 0.2441, 0.0502, 0.0089], ["O", 0.2357, 0.3933, 0.7572], ["O", 0.9727, 0.0473, 0.7231], ["O", 0.4351, 0.2976, 0.7511], ["Si", 0.5208, 0.9715, 0.8299], ["Si", 0.871, 0.3128, 0.7809], ["O", 0.1704, 0.4721, 0.0164], ["O", 0.4822, 0.0845, 0.9034], ["O", 0.7443, 0.9914, 0.1586], ["O", 0.3064, 0.7093, 0.9257], ["O", 0.5141, 0.6329, 0.9213], ["Ca", 0.5777, 0.3811, 0.0956], ["Si", 0.8286, 0.2072, 0.0164], ["O", 0.0484, 0.5214, 0.8036], ["Ca", 0.8097, 0.411, 0.4838], ["Ca", 0.3589, 0.2221, 0.9147], ["O", 0.7634, 0.8231, 0.3065], ["Si", 0.2861, 0.6727, 0.4188], ["O", 0.9985, 0.4593, 0.4391], ["Ca", 0.8852, 0.2031, 0.2944], ["Si", 0.7852, 0.4534, 0.9725], ["O", 0.4145, 0.7188, 0.7369], ["O", 0.1918, 0.8396, 0.0608], ["Si", 0.8837, 0.7043, 0.6072], ["O", 0.4952, 0.8683, 0.3489], ["Si", 0.0658, 0.5571, 0.496], ["O", 0.3345, 0.3105, 0.5595], ["O", 0.287, 0.1443, 0.2658], ["O", 0.8887, 0.6768, 0.7454], ["Si", 0.1591, 0.0208, 0.9052], ["O", 0.6055, 0.7239, 0.5153], ["Si", 0.1982, 0.79, 0.931], ["O", 0.8977, 0.0009, 0.307], ["Si", 0.1869, 0.0417, 0.5436], ["O", 0.3279, 0.5344, 0.1472], ["Si", 0.1601, 0.1084, 0.2916], ["Si", 0.3461, 0.6298, 0.6644], ["O", 0.8195, 0.386, 0.2994], ["O", 0.3283, 0.6989, 0.5466], ["O", 0.8828, 0.8409, 0.6025], ["O", 0.973, 0.4897, 0.1654], ["Si", 0.2359, 0.9567, 0.1157], ["Si", 0.4199, 0.5865, 0.225], ["O", 0.1681, 0.6123, 0.4231], ["O", 0.9639, 0.7434, 0.3616], ["O", 0.8085, 0.6148, 0.2649], ["O", 0.1321, 0.4772, 0.5931], ["O", 0.7773, 0.2409, 0.7331], ["Si", 0.7694, 0.9648, 0.2868], ["Si", 0.4344, 0.7278, 0.879], ["O", 0.5758, 0.2236, 0.4615], ["O", 0.8641, 0.4461, 0.7355], ["O", 0.6278, 0.5588, 0.6817], ["Si", 0.9179, 0.5538, 0.7991], ["O", 0.479, 0.9743, 0.7005], ["O", 0.0403, 0.9828, 0.9416], ["Ca", 0.583, 0.9078, 0.5113], ["Si", 0.3389, 0.2718, 0.2353], ["Ca", 0.9925, 0.9003, 0.4495], ["O", 0.923, 0.7711, 0.1419], ["O", 0.6388, 0.5106, 0.459], ["O", 0.1352, 0.0095, 0.1969], ["O", 0.6684, 0.4354, 0.9252], ["O", 0.2694, 0.3111, 0.1199], ["O", 0.0833, 0.7376, 0.9], ["Ca", 0.1708, 0.3239, 0.4609], ["Si", 0.876, 0.7396, 0.2657], ["Ca", 0.5354, 0.478, 0.816], ["Si", 0.8488, 0.4874, 0.2159], ["O", 0.7995, 0.2117, 0.4641], ["O", 0.9301, 0.2059, 0.1021], ["O", 0.8719, 0.5529, 0.9293], ["Si", 0.2936, 0.4399, 0.0535], ["O", 0.7079, 0.2364, 0.0686], ["O", 0.3984, 0.5018, 0.6558], ["O", 0.3985, 0.4037, 0.9737], ["O", 0.3052, 0.3561, 0.3364], ["O", 0.0088, 0.6584, 0.5709], ["O", 0.2242, 0.6205, 0.7241], ["O", 0.0799, 0.2197, 0.294], ["Ca", 0.3216, 0.8882, 0.6694], ["Ca", 0.4949, 0.3845, 0.3935], ["Ca", 0.4686, 0.1551, 0.6097], ["Si", 0.1558, 0.5016, 0.7247], ["O", 0.652, 0.9592, 0.8444], ["O", 0.1232, 0.1588, 0.5999], ["O", 0.2175, 0.9038, 0.8434], ["O", 0.286, 0.7919, 0.3485], ["O", 0.4578, 0.8627, 0.8927], ["O", 0.6616, 0.068, 0.588], ["O", 0.1394, 0.9247, 0.5983], ["Ca", 0.6233, 0.6763, 0.3285], ["Ca", 0.7785, 0.0525, 0.7409], ["O", 0.4384, 0.7223, 0.1981], ["O", 0.8239, 0.0942, 0.9418], ["Ca", 0.0339, 0.6271, 0.0507], ["Si", 0.3961, 0.8354, 0.2726], ["Si", 0.349, 0.3695, 0.6774], ["Si", 0.6857, 0.1431, 0.4753], ["Si", 0.6549, 0.6034, 0.5608], ["Si", 0.0582, 0.148, 0.7242], ["O", 0.4685, 0.2731, 0.2087], ["O", 0.5364, 0.5201, 0.2298]]}, "run_times": ["r²SCAN and HSE06 on the channel's crystal in our DFT code (8 atoms): 15 s on 16 vCPUs (AMD EPYC).", "melt, quench and vibrations of the glass with PET-MAD, 6 runs (117 atoms): 1,856 to 2,880 s each on 4 vCPUs (AMD EPYC).", "r²SCAN relaxation of the glass in our DFT code, 6 runs (117 atoms): 149 to 402 s each on 16 vCPUs (AMD EPYC).", "levels of the glass in our DFT code, once with HSE06 and twice with dielectric-dependent PBE0, 6 runs (117 atoms): 276 to 575 s each on 16 vCPUs (AMD EPYC).", "melt and quench of the insulator on the channel with PET-MAD, 10 runs (230 atoms): 533 to 1,181 s each on 16 vCPUs (AMD EPYC, Intel Xeon).", "r²SCAN relaxation of the stack in our DFT code, 10 runs (230 atoms): 179 to 466 s each on 16 vCPUs (Intel Xeon)."]}